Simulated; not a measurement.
{"formula": "MnCo", "space_group": "Pm-3m", "property": "magnetic moments under pressure", "method": {"name": "r²SCAN, from cells of slightly less and more volume with the shape and atoms relaxed, at 0 K", "program": "dft", "known_error": "In our tests of r²SCAN on three strongly magnetic metals, the net moment's fall with pressure was within 12% of the measured one in two of them, but three times too small in YFe₂, and in 29 crystals whose d ln m/d ln V was 1 or more, another meta-GGA found no magnetic order in half, and typically differed by a factor of two in the rest."}, "notes": ["r²SCAN can give V, Cr or Mn moments that are too large, or that the real metal lacks, and may then make it far too soft. In one test, on ten metals in which a third or more of the atoms were of those elements and had at least 1 μB, three bulk moduli were 24 to 43% below the measured ones, and the rest within 18%.", "The remaining notes are on the crystal's structure and ground state.", "r²SCAN puts the magnetic metals Cr, Fe and Co too low in energy beside many of their compounds, so one that has been made can seem unstable, most of all where that element is among its competing phases.", "r²SCAN can give a metal moments that are too large, or that the real one lacks, and can choose the wrong order.", "r²SCAN's large moments on Mn made several metals' volumes over 5% too large in our tests."], "values": {"log_moment_slope_with_log_volume": 0.26, "hydrostatic_bulk_modulus_GPa": 204}, "structure": {"cell": {"a": 2.841}, "sites": [["Mn", "1a", 0, 0, 0], ["Co", "1b", 0.5, 0.5, 0.5]], "relaxed_in": "r²SCAN", "starting_structure": "a calculated one from the Open Quantum Materials Database"}, "ground_state": {"method": "r²SCAN", "program": "dft", "energy_above_hull_meV_per_atom": 71, "magnetic_order": "ferromagnetic"}, "notes_on_the_results": {"notes": ["With 2% less and more volume (steps of 0.02 in ln V), and the shape and atoms relaxed, in the same magnetic order, the pressure changes by +4.29 and −3.87 GPa, which is a bulk modulus of 204 GPa.", "The integral of the spin density's size, which is 2.24 μB per atom, changes by −0.52% when squeezed and by +0.53% when stretched, so d ln m/d ln V is 0.26. The net moment changes by −0.006 and +0.007 μB per formula unit.", "The remaining notes are on the crystal's structure and ground state.", "The crystal's relaxation began in space group Pmma with 4 atoms in the primitive cell, and ended within 0.03 Å of the higher symmetry of space group Pm-3m."]}, "run_times": {"this_property": ["r²SCAN relaxation in a fixed cell, 5 runs (4 atoms, 4,608 k-points, spin-polarised, 1 step): 11 to 15 s each on 16 vCPUs (AMD EPYC), summing to 66 s."]}}